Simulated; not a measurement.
{"material": "amorphous SiO₂/largely crystalline HfO₂ with an oxide layer of 75% Dy and 25% Ti", "family": "dipole layers between amorphous silica and largely crystalline hafnia", "design": {"dopant": "Dy", "codopant": "Ti", "share": 25}, "added_cations_1e14_per_cm2": {"Dy": 5.44, "Ti": 1.81}, "method": "Learned potentials made this structure. NEP89 quenched the two films, and PET-MAD relaxed them, and then, with every mass set to 25 u, melted the middle of the stack at 5000 K, held it at 3200 K for 4.5 ps, cooled it to 1400 K in 9 ps and then to 100 K, and relaxed it. r²SCAN in our DFT code at 500 eV (PAW, Γ point, dipole correction) then relaxed it for up to 12 steps, towards 0.12 eV/Å. Atoms tagged 0 stayed where the potentials put them, and those tagged 2 moved as one body. The undoped stacks' and crystalline oxides' values were calculated beforehand in our DFT code, with the same PAW files. A threshold shift is the vacuum step of a blank, which is the same stack with a layer of HfO₂, less this stack's. The learned potential is poor for open 4f shells, so it melted Y in place of Dy, and only the DFT relaxation tells the two apart. There Dy is trivalent, with its 4f electrons held in the core, so their levels are left out of the gap.", "check_against_measurements": "This method missed its check: for six elements, differences between mean shifts were 0.32 V off, where 0.25 was allowed and predicting no change gives 0.44. That supports a large change's direction, and not its size. The other quantities are unchecked. Measured with Dy alone, in other stacks: about −0.25 V from a 1 nm cap, of which an unknown share reached the interface (Van Elshocht et al., Journal of Vacuum Science and Technology B 27, 209, 2009). Measured with Ti alone, in other stacks: about +0.25 V for 1 nm of its oxide (Maeng et al., Applied Physics Letters 96, 082905, 2010).", "limits": "There is no silicon channel, gate metal or fixed charge, and the layer was put at the interface by hand. The potentials have no explicit long-range electrostatics. PET-MAD's energies favour large dipoles more than r²SCAN's do, so it probably exaggerates differences between layers. The slab's free faces can set its gap. The melt's height is fixed by an assumed volume for each oxide, which the added thickness mostly repeats.", "note": "This is one small glass. Its step scatters from glass to glass by 0.6 to 1.2 V, depending on the layer, so only the mean of many is a prediction. A state's shares are as our DFT code divides it among the atoms, and another division would give other shares.", "caution": "Some of these results are doubtful; see the notes after them.", "zero_of_the_shifts": "The blank only adds HfO₂ to HfO₂, which should shift nothing, yet its vacuum step lies 0.26 ± 0.05 V from that of the stack with no layer, for an unknown cause. So the zero of these shifts is unsure by about that much, and those from the blank were mostly more negative than the measured ones. This layer's mean shift is negative from the blank and positive from the stack with no layer, so the calculation doesn't show which way it moves a threshold.", "threshold_shift_of_all_cells_V": {"mean": -0.188, "standard_error": 0.069, "cells": 127, "mean_from_the_stack_with_no_layer": 0.077}, "r2SCAN": {"vacuum_step_hafnia_less_silica_eV": -1.913, "slab_gap_eV": 3.919, "highest_filled_state_shares": {"O": 0.96, "Si": 0.01, "Hf": 0.01, "Ti": 0.0, "Dy": 0.01}, "lowest_empty_state_shares": {"O": 0.23, "Si": 0.0, "Hf": 0.06, "Ti": 0.68, "Dy": 0.03}, "threshold_shift_V": 0.485, "largest_force_left_eV_per_angstrom": 0.188, "dopants": {"Dy": {"effective_coordination_number": 5.73, "oxygen_bond_angstrom": 2.28, "share_of_its_oxygens_on_Si": 0.29, "share_of_its_oxygens_on_Hf": 0.68}, "Ti": {"effective_coordination_number": 4.01, "oxygen_bond_angstrom": 1.844, "share_of_its_oxygens_on_Si": 0.25, "share_of_its_oxygens_on_Hf": 0.38}}, "Si_O_Si_bridges": 42, "oxygens_on_one_Si": 12, "O_O_bonds": 0}, "structure_from_the_learned_potentials": {"cell_angstrom": [10.5, 10.5, 29.0], "elements": "O Si Si Si O O O Si O O O Si Si O Si O Si Si Si O Si O O Si O O O Si Si O O O O O Si O O Si O O Si O O O O Si O O Si O O O O Si O Si O O O Si Si O O Si O O O O O O O O O O O O O O O Hf O O O Hf O O O Hf O O Hf O Hf O O O O Hf O O O Hf O O Hf O O Hf Hf Hf O O O Hf O Hf O O O O O Hf Hf Hf Hf O O O Hf Hf O O Hf O O O Hf Hf Hf O Hf O O O Ti O O O O O O Dy Dy Ti O O O O O O Dy Dy Dy Dy O", "tags": "001111000001101110010001101001100011101001111100110101001111100011011110122121111112121212212111211222211221211221212212121221111222122211212221111111111111111111111", "positions_angstrom": [[3.377, 3.662, 5.833], [4.443, 4.417, 6.817], [7.254, 6.664, 8.985], [8.262, 0.726, 12.384], [7.991, 6.589, 12.668], [1.776, 3.117, 15.242], [4.053, 10.207, 8.282], [3.452, 9.07, 7.279], [10.32, 10.194, 5.647], [0.429, 7.787, 6.93], [9.6, 4.135, 7.144], [3.365, 7.24, 12.902], [5.1, 0.187, 9.484], [0.727, 4.237, 5.189], [4.904, 4.555, 12.349], [4.765, 10.258, 10.996], [1.456, 8.635, 11.144], [1.226, 7.245, 8.278], [0.24, 4.218, 8.263], [4.11, 3.597, 13.376], [5.361, 7.169, 6.761], [0.87, 9.965, 8.102], [9.397, 2.346, 5.156], [0.795, 7.496, 13.81], [0.727, 1.541, 9.672], [4.699, 8.564, 6.375], [9.11, 4.379, 11.9], [9.644, 3.925, 5.558], [10.428, 0.563, 8.777], [0.459, 8.213, 12.39], [9.199, 10.312, 9.439], [4.219, 6.012, 6.694], [7.773, 5.666, 7.789], [6.551, 6.678, 5.769], [1.641, 1.448, 10.964], [5.201, 1.828, 9.346], [10.145, 3.776, 9.7], [0.819, 9.331, 6.601], [10.364, 1.759, 18.15], [2.749, 7.837, 8.117], [1.814, 3.294, 6.036], [8.085, 7.967, 9.511], [3.548, 0.776, 14.326], [4.496, 6.128, 12.616], [6.526, 4.435, 12.523], [1.702, 5.208, 19.08], [6.019, 4.172, 6.424], [0.948, 5.666, 8.375], [7.865, 9.543, 9.894], [6.584, 10.113, 9.099], [9.992, 1.498, 7.523], [7.744, 9.876, 11.495], [1.41, 1.772, 5.626], [4.195, 3.042, 9.705], [2.364, 9.515, 6.151], [7.235, 5.285, 6.279], [4.981, 9.822, 16.113], [2.97, 2.23, 10.483], [0.866, 7.938, 9.779], [9.817, 3.097, 11.168], [7.738, 5.267, 11.787], [4.112, 3.984, 8.342], [5.928, 7.349, 8.289], [10.37, 1.303, 5.942], [7.227, 5.674, 10.287], [0.714, 2.484, 11.905], [1.483, 3.366, 7.634], [1.672, 10.307, 11.251], [2.874, 7.9, 11.491], [5.079, 9.364, 19.741], [4.609, 4.139, 10.817], [8.346, 4.826, 5.163], [8.642, 1.62, 20.145], [3.387, 5.392, 22.027], [10.386, 0.141, 22.024], [1.639, 4.049, 20.23], [6.886, 7.919, 21.836], [10.018, 7.212, 18.042], [10.419, 9.693, 18.241], [3.462, 8.267, 19.463], [5.054, 6.799, 20.157], [1.582, 1.538, 20.174], [6.915, 1.071, 13.215], [10.387, 3.918, 23.412], [1.722, 9.265, 19.902], [8.635, 2.624, 23.784], [6.928, 9.498, 17.928], [1.636, 1.254, 22.306], [1.513, 0.351, 16.279], [5.136, 7.876, 23.792], [3.387, 3.916, 23.409], [0.417, 4.732, 18.184], [5.138, 1.253, 22.306], [8.041, 7.843, 15.966], [1.694, 6.675, 19.821], [9.02, 0.151, 16.318], [3.385, 2.665, 21.823], [8.654, 0.42, 18.275], [6.443, 5.764, 15.262], [1.64, 5.064, 23.843], [3.386, 0.138, 22.02], [8.636, 6.51, 22.323], [1.636, 2.624, 23.777], [5.177, 1.616, 20.113], [6.101, 8.206, 16.514], [8.637, 10.32, 23.84], [10.387, 5.394, 22.031], [6.905, 8.318, 19.757], [10.386, 9.173, 23.419], [1.616, 0.379, 18.409], [8.586, 9.437, 19.864], [5.137, 2.623, 23.778], [10.379, 2.669, 21.825], [8.642, 5.699, 18.389], [5.137, 5.063, 23.842], [10.331, 8.282, 19.726], [10.378, 7.92, 21.837], [8.634, 7.877, 23.798], [4.444, 7.303, 17.601], [6.885, 2.667, 21.824], [8.694, 4.121, 19.699], [8.636, 1.257, 22.309], [6.891, 2.954, 19.676], [5.139, 6.505, 22.32], [6.888, 3.916, 23.412], [3.731, 8.503, 13.876], [2.069, 6.488, 13.6], [7.043, 1.744, 18.035], [2.998, 9.721, 15.512], [3.387, 9.172, 23.415], [6.889, 5.392, 22.028], [1.638, 10.319, 23.837], [10.365, 2.932, 19.746], [5.136, 10.319, 23.838], [1.634, 7.877, 23.79], [8.638, 5.065, 23.844], [5.167, 5.608, 18.54], [3.45, 2.925, 19.78], [6.887, 9.171, 23.418], [6.726, 4.382, 18.051], [1.637, 6.506, 22.32], [6.888, 0.139, 22.024], [3.384, 7.917, 21.835], [8.641, 6.88, 20.218], [7.471, 6.948, 14.391], [5.13, 4.093, 19.951], [1.25, 8.64, 14.919], [3.066, 9.506, 17.789], [6.905, 6.912, 18.251], [3.248, 1.721, 18.213], [3.169, 4.846, 18.441], [10.371, 1.342, 15.01], [0.112, 4.634, 15.63], [3.541, 2.636, 14.834], [9.523, 0.391, 13.318], [8.745, 5.107, 16.558], [10.146, 6.694, 14.622], [9.198, 3.113, 15.105], [8.719, 1.899, 11.278], [4.913, 2.864, 15.958], [5.361, 10.103, 13.047], [9.966, 8.635, 16.307], [7.116, 3.708, 15.866], [5.122, 0.496, 18.071], [6.289, 8.306, 14.319]]}, "structure_after_r2SCAN": {"cell_angstrom": [10.5, 10.5, 29.0], "elements": "O Si Si Si O O O Si O O O Si Si O Si O Si Si Si O Si O O Si O O O Si Si O O O O O Si O O Si O O Si O O O O Si O O Si O O O O Si O Si O O O Si Si O O Si O O O O O O O O O O O O O O O Hf O O O Hf O O O Hf O O Hf O Hf O O O O Hf O O O Hf O O Hf O O Hf Hf Hf O O O Hf O Hf O O O O O Hf Hf Hf Hf O O O Hf Hf O O Hf O O O Hf Hf Hf O Hf O O O Ti O O O O O O Dy Dy Ti O O O O O O Dy Dy Dy Dy O", "tags": "001111000001101110010001101001100011101001111100110101001111100011011110122121111112121212212111211222211221211221212212121221111222122211212221111111111111111111111", "positions_angstrom": [[3.377, 3.662, 5.833], [4.443, 4.417, 6.817], [7.254, 6.66, 8.978], [8.354, 0.698, 12.287], [8.173, 6.63, 12.604], [1.736, 3.417, 14.851], [4.053, 10.207, 8.282], [3.452, 9.07, 7.279], [10.32, 10.194, 5.647], [0.429, 7.787, 6.93], [9.6, 4.135, 7.144], [3.561, 7.426, 12.609], [5.15, 0.204, 9.398], [0.727, 4.237, 5.189], [5.038, 4.76, 12.185], [4.807, 10.329, 10.903], [1.57, 8.725, 10.975], [1.226, 7.245, 8.278], [0.24, 4.218, 8.263], [4.06, 3.976, 13.177], [5.361, 7.169, 6.761], [0.87, 9.965, 8.102], [9.397, 2.346, 5.156], [1.04, 7.612, 13.616], [0.746, 1.564, 9.652], [4.699, 8.564, 6.375], [9.161, 4.353, 11.871], [9.644, 3.925, 5.558], [10.428, 0.563, 8.777], [0.634, 8.358, 12.251], [9.228, 10.294, 9.456], [4.219, 6.012, 6.694], [7.773, 5.666, 7.789], [6.551, 6.678, 5.769], [1.724, 1.499, 10.902], [5.25, 1.838, 9.25], [10.169, 3.79, 9.692], [0.819, 9.331, 6.601], [10.378, 2.447, 17.471], [2.749, 7.837, 8.117], [1.814, 3.294, 6.036], [8.089, 7.961, 9.495], [3.377, 1.128, 13.822], [4.729, 6.36, 12.27], [6.619, 4.55, 12.613], [1.665, 5.892, 18.456], [6.019, 4.172, 6.424], [0.948, 5.666, 8.375], [7.868, 9.538, 9.838], [6.622, 10.114, 8.998], [9.992, 1.498, 7.523], [7.691, 9.911, 11.429], [1.41, 1.772, 5.626], [4.29, 3.058, 9.668], [2.364, 9.515, 6.151], [7.235, 5.285, 6.279], [5.055, 10.367, 15.373], [3.02, 2.355, 10.471], [0.836, 7.972, 9.723], [9.861, 3.091, 11.119], [7.845, 5.306, 11.773], [4.112, 3.984, 8.342], [5.928, 7.349, 8.289], [10.37, 1.303, 5.942], [7.266, 5.674, 10.292], [0.755, 2.481, 11.91], [1.483, 3.366, 7.634], [1.814, 10.376, 11.133], [3.001, 7.99, 11.192], [5.084, 10.082, 19.167], [4.886, 4.128, 10.721], [8.346, 4.826, 5.163], [8.613, 2.341, 19.477], [3.354, 6.108, 21.352], [10.352, 0.857, 21.349], [1.618, 4.732, 19.597], [6.852, 8.635, 21.162], [10.068, 7.855, 17.412], [10.366, 10.367, 17.639], [3.513, 8.984, 18.856], [4.971, 7.479, 19.502], [1.541, 2.22, 19.519], [7.105, 1.238, 13.136], [10.353, 4.634, 22.738], [1.721, 9.942, 19.214], [8.602, 3.34, 23.109], [6.888, 10.208, 17.31], [1.603, 1.971, 21.632], [1.37, 0.646, 15.666], [5.102, 8.593, 23.118], [3.354, 4.632, 22.735], [0.373, 5.371, 17.578], [5.105, 1.97, 21.632], [8.139, 8.27, 15.675], [1.647, 7.342, 19.211], [8.98, 0.767, 15.734], [3.352, 3.381, 21.148], [8.621, 1.071, 17.637], [6.224, 6.267, 15.073], [1.607, 5.78, 23.169], [3.353, 0.854, 21.346], [8.603, 7.226, 21.649], [1.602, 3.34, 23.103], [5.155, 2.33, 19.37], [6.127, 8.776, 15.949], [8.603, 11.037, 23.166], [10.354, 6.11, 21.356], [6.875, 9.055, 19.131], [10.352, 9.89, 22.744], [1.585, 1.029, 17.783], [8.561, 10.13, 19.258], [5.103, 3.339, 23.104], [10.346, 3.385, 21.151], [8.586, 6.448, 17.67], [5.104, 5.779, 23.168], [10.309, 8.946, 19.069], [10.344, 8.637, 21.163], [8.6, 8.594, 23.124], [4.37, 8.033, 16.985], [6.852, 3.383, 21.149], [8.666, 4.844, 18.97], [8.602, 1.973, 21.634], [6.858, 3.668, 19.003], [5.105, 7.222, 21.646], [6.854, 4.632, 22.737], [3.876, 8.716, 13.558], [2.316, 6.629, 13.352], [7.1, 2.495, 17.31], [3.005, 10.06, 15.074], [3.353, 9.888, 22.741], [6.855, 6.108, 21.354], [1.604, 11.035, 23.163], [10.325, 3.629, 19.068], [5.102, 11.035, 23.164], [1.6, 8.594, 23.116], [8.605, 5.781, 23.17], [5.105, 6.278, 17.864], [3.411, 3.607, 19.101], [6.853, 9.888, 22.744], [6.648, 5.032, 17.435], [1.603, 7.223, 21.646], [6.854, 0.855, 21.349], [3.351, 8.633, 21.161], [8.618, 7.569, 19.545], [7.606, 7.107, 14.286], [5.06, 4.806, 19.304], [1.486, 8.728, 14.733], [3.195, 10.3, 17.188], [6.812, 7.58, 17.698], [3.143, 2.432, 17.526], [3.1, 5.538, 17.752], [10.458, 1.829, 14.407], [0.115, 4.957, 15.306], [3.462, 2.89, 14.482], [9.641, 0.253, 13.146], [8.609, 5.673, 15.86], [10.316, 6.9, 14.332], [9.172, 3.489, 14.724], [8.817, 1.866, 11.191], [4.94, 2.915, 15.57], [5.5, 10.333, 12.909], [10.013, 9.328, 15.649], [7.091, 4.012, 15.398], [5.108, 1.28, 17.236], [6.527, 8.6, 13.921]]}, "notes_on_the_results": {"known_limit": "Where our DFT code holds a lanthanide's 4f shell in the core, it uses pslibrary's PAW files with an added f projector. That projector was set by agreement with VASP, so a repeat in VASP isn't wholly independent. "}, "run_times": ["melt and quench of 2 cells with the learned potential PET-MAD, 64 runs (165 atoms): 1,990 to 5,839 s each on 4 vCPUs (AMD EPYC, Intel Xeon).", "r²SCAN relaxation in our DFT code, 128 runs (165 atoms): 114 to 1,464 s each on 16 vCPUs (AMD EPYC, Intel Xeon).", "HSE06 single point in our DFT code, 4 runs (165 atoms): 517 to 882 s each on 16 vCPUs (AMD EPYC)."]}